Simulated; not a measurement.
{"series": "Ge in place of As at the dislocations of AlAs", "what_changes": "the dislocation", "about": "These values are gathered from the members' own records, and the series may have further members that aren't given here. A pair of members is compared in the methods that have both. The methods disagree on it if two put it in opposite orders, each by more than any stated margin, and it's otherwise too close to tell if one is within that margin. Signs are counted likewise. A percentage is null where the mean size is within the margin. Agreement between methods doesn't show that they're right.", "quantities": [{"quantity": "the binding energy at the best place found, with the Fermi level at mid-gap unless a note says otherwise, in eV (positive for attraction)", "methods_and_checks": ["Plane-wave PAW DFT, on periodic arrays of dislocations 1 to 4 nm apart. r²SCAN relaxed the structures, and the other methods are single points. This kind of calculation missed its small check against measurements. In Si, r²SCAN binds neutral O 44% and neutral B 90% more strongly than measured, and neutral Au 53% more weakly, though measurements average over sites. A weaker check of sites, mostly against images of nitride alloys, passed with 9 of 10: in eight cases in GaN, AlN and diamond (four from one experiment) r²SCAN puts the solute on the observed side of the core, as its size alone would, and in GaN it picks the dislocation that gathers more Al, but not the one that gathers more Mg. Binding energies in other hosts, and the charge levels, are unchecked."], "members": [{"member": "90° Shockley partial (Al core; double period)", "note": "Its charge is +1 at the core and −1 in the perfect crystal. Its record lists doubts."}, {"member": "90° Shockley partial (As core; double period)", "note": "Its charge is −1 at the core and −1 in the perfect crystal. Its record lists doubts.", "r²SCAN": 1.23, "HSE06": 1.24, "dielectric-dependent r²SCAN hybrid": 1.27}, {"member": "30° Shockley partial (Al core)", "note": "Its charge is +1 at the core and −1 in the perfect crystal. Its record lists doubts."}, {"member": "30° Shockley partial (As core)", "note": "Its charge is −1 at the core and −1 in the perfect crystal. Its record lists doubts.", "r²SCAN": 0.87, "HSE06": 0.87, "dielectric-dependent r²SCAN hybrid": 0.9}, {"member": "perfect 60° dislocation (Al core)", "note": "Its charge is −1 at the core and −1 in the perfect crystal. Its record lists doubts.", "r²SCAN": 0.59, "HSE06": 0.62, "dielectric-dependent r²SCAN hybrid": 0.61}, {"member": "perfect 60° dislocation (As core)", "note": "Its charge is +1 at the core and −1 in the perfect crystal. Its record lists doubts.", "r²SCAN": 1.17, "HSE06": 1.38, "dielectric-dependent r²SCAN hybrid": 1.31}]}]}